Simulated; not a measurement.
{"formula": "Sr10Si10O", "space_group": "Immm", "property": "band gap", "method": {"name": "HSE06, without phonons or spin–orbit coupling", "program": "dft", "known_error": "In our tests HSE06 closed several narrow gaps, of up to 0.3 eV, and an optical one of 0.75 eV. A zero can also be false where the real crystal has a lower symmetry."}, "notes": ["The calculation keeps the crystal's symmetry, so it could miss a gap that needs orbitals or charges to order, or atoms to pair."], "structure": {"cell": {"a": 4.837, "b": 12.883, "c": 17.867}, "sites": [["Sr", "2a", 0, 0, 0], ["Sr", "2c", 0.5, 0.5, 0], ["Sr", "4g", 0, 0.3022, 0], ["Sr", "4j", 0.5, 0, 0.3472], ["Sr", "8l", 0, 0.1641, 0.1895], ["Si", "4j", 0.5, 0, 0.1411], ["Si", "8l", 0, 0.1831, 0.3691], ["Si", "8l", 0, 0.3442, 0.4327], ["O", "2d", 0.5, 0, 0.5]], "relaxed_in": "r²SCAN", "starting_structure": "a guess, made by putting other elements into another crystal's structure, and relaxing or resizing it with learned potentials"}, "values": {"band_gap_eV": 0.0}, "ground_state": {"method": "r²SCAN", "program": "dft", "energy_above_hull_meV_per_atom": 3, "band_gap_eV": 0.0, "magnetic_order": "none"}, "run_times": {"this_property": ["HSE06 single point with band energies (21 atoms, 24 k-points, bands at 6 k-points): 2.3 min on 32 vCPUs (AMD EPYC)."]}}